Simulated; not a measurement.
{"formula": "KO2", "space_group": "P2_1/c", "property": "a calculation that gave no result", "of": {"calculation": "the phonons' Boltzmann equation", "settings": {"functional": "r2SCAN", "temperature": 300, "grain": 100}}, "method": {"name": "the phonons' Boltzmann equation, for the crystal as relaxed in r²SCAN", "program": "dft"}, "notes": ["The remaining notes are on the crystal's structure and ground state.", "Where the moments lie on non-metals, the gap in r²SCAN can be far narrower than a hybrid functional's.", "r²SCAN can choose the wrong magnetic order, or give one to a crystal that really has none."], "caution": "Some of these results are doubtful; see the notes after them.", "structure": {"cell": {"a": 4.288, "b": 5.485, "c": 8.772, "beta": 101.68}, "sites": [["K", "4e", 0.2423, 0.2314, 0.1237], ["O", "4e", 0.1564, 0.7328, 0.1731], ["O", "4e", 0.3647, 0.7322, 0.0789]], "relaxed_in": "r²SCAN", "starting_structure": "a calculated one from the Materials Project"}, "ground_state": {"method": "r²SCAN", "program": "dft", "energy_above_hull_meV_per_atom": 0, "magnetic_order": "ferromagnetic"}, "notes_on_the_results": {"notes": ["The conductivity isn't settled, since the fitted force constants miss the harmonic forces by 6.2%, where the limit is 5%. That is a failure of the fit, which in a magnet or a metal can come of the electrons changing their state as the atoms move.", "The remaining notes are on the crystal's structure and ground state.", "The crystal's relaxation moved far from the starting structure.", "The gap depends on the magnetic order: on the k-points of the final runs in r²SCAN, an order with opposed spins at +3.4 meV per O has a gap about 0.3 eV wider than the given order's."]}, "run_times": {"this_calculation": ["Drawing of randomly displaced supercells: 2 s on 4 vCPUs (AMD EPYC).", "r²SCAN single point, 122 runs (spin-polarised): from 52 s (36 atoms, 30 k-points) to 8.0 min (60 atoms, 48 k-points) on 16 vCPUs, summing to 5.3 h.", "phono3py, harmonic phonons, after a fit of force constants to given forces (12 atoms, 819 q-points): 79 s on 16 vCPUs (AMD EPYC).", "Together these used 85 vCPU-hours."]}}